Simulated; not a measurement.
{"formula": "Ac5Zr2O12", "space_group": "C2/m", "property": "band gap", "method": {"name": "HSE06, without phonons or spin–orbit coupling", "program": "dft", "known_error": "In our tests HSE06 and r²SCAN disagreed on which magnets are half-metals, as on Co₂MnSi and Co₂FeSi, and we have no test of one spin's gap against measurement."}, "notes": ["HSE06 exaggerates a metal's splitting of the spins, and can make a half-metal of one that really has no such gap, or no moments.", "The calculation keeps the crystal's symmetry, so it could miss a gap that needs orbitals or charges to order, or atoms to pair.", "The remaining notes are on the crystal's structure and ground state.", "r²SCAN can give a metal moments that are too large, or that the real one lacks, and can choose the wrong order."], "caution": "The crystal's structure or ground state is in some doubt; see the notes after the results.", "structure": {"cell": {"a": 13.429, "b": 6.451, "c": 8.002, "beta": 106.99}, "sites": [["Ac", "2a", 0, 0, 0], ["Ac", "4i", 0.3024, 0, 0.6587], ["Ac", "4i", 0.3083, 0, 0.1444], ["Zr", "4h", 0, 0.2409, 0.5], ["O", "4i", 0.0005, 0, 0.6748], ["O", "4i", 0.498, 0, 0.6736], ["O", "8j", 0.1559, 0.2475, 0.0768], ["O", "8j", 0.1612, 0.2698, 0.5818]], "relaxed_in": "r²SCAN", "starting_structure": "a calculated one from the Alexandria database"}, "values": {"band_gap_eV": 0.0, "gap_of_one_spin_eV": 5.53, "sizes_of_the_largest_moments_within_atomic_spheres_μB": {"O": 0.2}}, "ground_state": {"method": "r²SCAN", "program": "dft", "energy_above_hull_meV_per_atom": 50, "band_gap_eV": 0.0, "band_gap_with_spin_orbit_eV": 0.0, "magnetic_order": "ferromagnetic", "kind_of_order_is_decided_in_this_method": false}, "notes_on_the_results": {"notes": ["It is a half-metal in HSE06: the majority spin has a gap of 5.53 eV, with the Fermi level about 0.3 eV above the gap's lower edge.", "In r²SCAN it is a half-metal too.", "The remaining notes are on the crystal's structure and ground state.", "The crystal's carriers and moments are those of holes in its anions' p bands. A functional without exact exchange spreads such holes too far, and so can a hybrid on the same symmetric structure. A real crystal would probably trap them, on single anions or in bonds between two, and not be a magnetic metal.", "Spin–orbit coupling takes the ground state's density of states at the Fermi level from 0.42 to 0.56 per eV per atom."]}, "run_times": {"this_property": ["HSE06 single point with band energies (19 atoms, 18 k-points, bands at 13 k-points, spin-polarised): 70 s on 32 vCPUs (Intel Xeon)."]}}